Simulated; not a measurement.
{"formula": "VGe2", "space_group": "Fddd", "property": "relaxed structure and formation energy", "method": {"name": "r²SCAN", "program": "dft", "known_error": "On magnetic metals in our tests, it missed measured formation enthalpies by 0.08 eV per atom and volumes by 2% on average. Its competing phases and elements may have used any of our builds. Put on one zero, their energies agreed within 0.13 meV per atom in nine of ten, but about one magnetic run in fifty ended in another state."}, "notes": ["A learned potential took the relaxation's first steps, and DFT finished it. No distortion of lower symmetry was looked for, except any that an order of spins or orbitals brings, so the crystal may be unstable against one.", "The hull is built from a list of measured and predicted phases of these elements, in the same method. Most of those were relaxed by a learned potential and then loosely by DFT, which in a few left the potential's cell as it was.", "In our tests the cohesive energies of 22 transition metals missed by 0.4 eV per atom on average, and a compound carries its elements' errors in proportion.", "The states at the Fermi level are averaged over about 0.1 eV.", "A label such as Ge1 counts that element's sites, in the structure's order.", "The formation energy is relative to bcc V and diamond Ge."], "caution": "Some of these results are doubtful; see the notes after them.", "structure": {"origin_choice": 2, "cell": {"a": 5.055, "b": 8.804, "c": 16.947}, "sites": [["V", "16g", 0.125, 0.125, 0.2525], ["Ge", "16f", 0.125, 0.2934, 0.125], ["Ge", "16g", 0.125, 0.125, 0.5422]], "relaxed_in": "r²SCAN", "before_relaxation": {"source": "a calculated one from the Alexandria database", "space_group": "Fddd", "origin_choice": 2, "cell": {"a": 5.076, "b": 8.871, "c": 17.029}, "sites": [["V", "16g", 0.125, 0.125, 0.2521], ["Ge", "16f", 0.125, 0.2944, 0.125], ["Ge", "16g", 0.125, 0.125, 0.5426]]}}, "values": {"formation_energy_eV_per_atom": -0.093, "energy_above_hull_meV_per_atom": 132, "cohesive_energy_eV_per_atom": 4.24, "band_gap_eV": 0.0, "states_at_fermi_level_per_eV_per_atom": 0.44, "unenhanced_sommerfeld_coefficient_mJ_per_K2_per_mol_of_atoms": 1.05, "density_g_per_cm3": 6.91, "volume_Å3_per_atom": 15.71, "magnetic_order": "ferromagnetic", "kind_of_order_is_decided_in_this_method": false, "net_moment_μB_per_formula_unit": 0.18, "dimensions_of_bonding": 3, "is_polar": false, "nearest_neighbours_Å": {"V–Ge": 2.53}, "neighbours": {"V": "8 Ge at 2.53 to 2.64 Å and 2 V at 2.54 Å", "Ge1": "4 V (2 at 2.53 and 2 at 2.62 Å) and 3 Ge (2 at 2.91 and 1 at 2.97 Å)", "Ge2": "4 V (2 at 2.63 and 2 at 2.64 Å) and 3 Ge (1 at 2.81 and 2 at 2.91 Å)"}, "lowest_mixture_of_other_formulas": [{"formula": "V5Ge3", "space_group": "I4/mcm", "share_of_atoms": 0.533, "formation_energy_eV_per_atom": -0.422, "structure_is_from": "the Materials Project"}, {"formula": "Ge", "share_of_atoms": 0.467}], "energy_above_that_mixture_meV_per_atom": 132}, "notes_on_the_results": {"notes": ["Another structure of this formula, one from the Materials Project in space group P6_222, lies 37 meV per atom below the crystal. That structure has a formation energy of −0.130 eV per atom and 14.4 Å³ per atom, and is listed with 9 atoms in its primitive cell. On its own mesh of k-points, that structure's gap is zero in r²SCAN.", "The relaxed crystal is itself among the listed phases, one built by analogy.", "The magnetic order is undecided, since the lowest states are too close to rank with confidence. DFT often gives a metal weak moments that the real one lacks, so this one's may not be real."]}, "run_times": {"relaxation_and_ground_state": ["The learned potential PET-OMat, first guess at the structure, which DFT may not use (12 atoms): 8 s on 4 vCPUs (Intel Xeon).", "r²SCAN single point, 4 runs (12 atoms): from 11 s (256 k-points, light settings) to 22 s (448 k-points) on 4 vCPUs (AMD EPYC), summing to 66 s.", "r²SCAN single point, 16 runs: from 10 s (12 atoms, 480 k-points) to 59 s (24 atoms, 192 k-points, spin-polarised, light settings) on 16 vCPUs (AMD EPYC), summing to 6.8 min.", "r²SCAN relaxation, 4 runs (12 atoms): from 14 s (240 k-points, 7 steps) to 36 s (448 k-points, spin-polarised, 5 steps) on 16 vCPUs (AMD EPYC), summing to 90 s.", "r²SCAN single point with band energies (12 atoms, 480 k-points, bands at 229 k-points, spin-polarised): 33 s on 16 vCPUs (AMD EPYC).", "Together these used 2.4 vCPU-hours."]}}